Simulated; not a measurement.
{"formula": "CaMgRhIn3", "space_group": "Pmma", "property": "core-level shift in X-ray photoemission", "of": {"line": "Mg 2p", "reference": "magnesium, in space group 194"}, "method": {"name": "r²SCAN without spin–orbit coupling, with a core electron lifted to the Fermi level on one atom in a supercell of 48 atoms, and the valence electrons relaxed (ΔSCF). Our own script subtracts the reference crystal's result", "program": "VASP 6.6.1", "known_error": "In our tests on 43 lines of metals it missed the measured shifts by 0.3 eV on average, and Pd's and Pt's in intermetallics were about 0.6 too high."}, "notes": ["A positive shift is a higher binding energy than the reference's. The initial-state part is from the level's depth in the ground state, and the screening part is positive where the hole is screened less well than in the reference. Satellites, vibrations and surfaces are left out.", "The level's depth is from the crystal's own cell, and the screening part from two runs of the supercell with the same settings, with the hole and without. There the hole's atom is a species of its own, and the others may have softer PAW files.", "The reference was calculated at its measured structure."], "structure": {"cell": {"a": 8.848, "b": 4.008, "c": 7.545}, "sites": [["Ca", "2e", 0.25, 0, 0.4039], ["Mg", "2a", 0, 0, 0], ["Rh", "2e", 0.25, 0, 0.8075], ["In", "2f", 0.25, 0.5, 0.0619], ["In", "4j", 0.0575, 0.5, 0.6917]], "relaxed_in": "r²SCAN", "starting_structure": "a guess, made by putting other elements into another crystal's structure, and relaxing or resizing it with learned potentials"}, "values": {"binding_energy_from_the_fermi_level_eV": 49.13, "binding_energy_shift_eV": -0.37, "initial_state_part_eV": -0.62, "screening_part_eV": 0.25, "counted_from": "the Fermi level", "reference_counted_from": "the Fermi level"}, "ground_state": {"method": "r²SCAN", "program": "our DFT code", "energy_above_hull_meV_per_atom": 5, "magnetic_order": "none"}, "run_times": {"this_property": ["VASP, r²SCAN ground state with its core levels, 2 runs: 19 s (2 atoms, 5,733 k-points) and 7.5 min (12 atoms, 360 k-points) on 16 vCPUs (AMD EPYC).", "VASP, r²SCAN ΔSCF core-level binding energy from a ground state and a core-hole run, 2 runs: 2.1 min (36 atoms, 48 k-points) and 10 min (48 atoms, 3×3×3 k-mesh) on 16 vCPUs (AMD EPYC).", "Together these used 5.4 vCPU-hours.", "Its runs, timed or not, include those on its reference."]}}